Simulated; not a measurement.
{"material": "amorphous Si₇₀Ba₂₀La₁₀ oxynitride with 16% N", "nominal_atomic_percent": {"Ba": 7.63, "La": 3.82, "N": 9.89, "O": 51.94, "Si": 26.71}, "how_its_cells_were_made": "The learned potential PET-MAD-S 1.6 cooled 6 melts of about 101 atoms (starting temperature 3900 to 4200 K) at 86 to 92 K/ps, with its pressure corrected to DFT's, to 45% of their starting temperature, and then to 300 K in a few ps. VASP, in r²SCAN+rVV10 without spin, then relaxed each glass's atoms and volume at 0 K. Springs kept the hot anions from pairing. So fast a quench leaves more disorder than a real glass has, and the composition may really crystallise or unmix.", "cell": "Number 3 of 6. One cell's values scatter about the glass's.", "atoms_in_the_cell": {"Ba": 8, "La": 4, "N": 10, "O": 53, "Si": 27}, "structure": {"method": "A learned potential's quench, last relaxed in r²SCAN+rVV10 by our DFT code.", "cubic_cell_side_angstrom": 11.45, "positions_angstrom": {"Ba": [[9.49, 6.33, 3.51], [1.03, 1.36, 9.75], [2.58, 9.13, 4.54], [9.25, 10.25, 4.38], [5.77, 11.37, 6.43], [5.97, 6.52, 2.31], [4.86, 3.62, 8.14], [3.65, 8.74, 0.06]], "La": [[0.04, 4.77, 6.62], [9.06, 10.57, 8.4], [2.46, 6.97, 8.11], [8.21, 4.22, 9.48]], "N": [[4.07, 5.03, 1.41], [2.82, 0.54, 0.36], [8.83, 0.33, 0.67], [1.4, 3.99, 2.09], [7.02, 10.59, 2.57], [6.01, 4.57, 10.72], [3.99, 6.09, 10.21], [11.18, 0.5, 5.13], [6.57, 8.34, 6.81], [2.83, 4.89, 4.01]], "O": [[0.12, 8.61, 3.59], [6.45, 7.3, 11.13], [10.52, 5.17, 1.04], [3.97, 1.78, 6.8], [4.66, 0.19, 3.39], [10.34, 9.92, 1.72], [3.88, 5.3, 6.68], [11.35, 7.63, 1.12], [2.54, 11.42, 7.98], [2.3, 9.08, 9.34], [3.54, 2.59, 2.78], [10.8, 0.51, 7.98], [0.05, 6.99, 7.78], [10.23, 10.14, 10.38], [9.99, 6.36, 5.87], [8.17, 2.28, 2.33], [6.21, 10.74, 11.32], [3.6, 3.14, 10.97], [1.2, 1.96, 7.03], [0.61, 3.71, 10.96], [6.9, 0.04, 8.81], [1.27, 2.63, 4.45], [1.6, 4.72, 8.66], [2.15, 6.84, 5.71], [2.37, 0.37, 5.26], [5.24, 1.65, 1.17], [4.62, 10.23, 9.24], [0.23, 6.24, 10.42], [4.87, 1.2, 10.09], [4.72, 7.0, 4.83], [10.51, 4.33, 8.93], [7.62, 3.02, 7.53], [7.48, 4.71, 3.11], [3.5, 9.18, 7.01], [1.52, 9.73, 1.5], [7.28, 7.64, 4.23], [8.31, 0.66, 6.34], [6.44, 6.31, 8.7], [8.19, 2.93, 4.91], [5.53, 9.54, 4.67], [10.56, 2.55, 1.41], [1.37, 0.44, 2.85], [8.08, 9.18, 0.52], [9.13, 6.95, 11.12], [4.55, 9.14, 2.35], [8.69, 2.83, 11.1], [9.77, 8.95, 6.84], [0.18, 0.26, 0.48], [5.99, 2.46, 3.67], [10.11, 2.61, 6.6], [11.39, 4.83, 4.31], [7.71, 8.57, 9.34], [8.78, 6.78, 8.0]], "Si": [[0.39, 4.77, 9.71], [10.66, 6.55, 0.17], [11.12, 1.28, 6.61], [5.69, 6.13, 10.15], [10.22, 10.84, 0.36], [5.73, 11.28, 9.86], [10.07, 7.39, 7.11], [9.02, 2.04, 0.99], [7.32, 7.54, 8.02], [3.21, 9.96, 8.37], [7.46, 3.17, 3.48], [1.59, 11.43, 1.31], [1.25, 4.12, 3.79], [2.57, 1.07, 6.73], [3.44, 5.94, 5.27], [5.5, 10.2, 3.1], [7.46, 10.69, 0.99], [1.1, 1.01, 4.34], [6.09, 8.03, 5.23], [4.89, 1.69, 2.77], [4.34, 4.63, 11.27], [4.07, 1.61, 0.02], [3.15, 4.16, 2.43], [7.9, 8.05, 10.88], [0.15, 8.95, 2.05], [0.08, 3.82, 1.07], [8.47, 2.28, 6.36]]}}, "density": {"method": "The volume that VASP's r²SCAN+rVV10 gave after the learned potential's quench.", "known_error": "It was 4% from the measured density (root mean square) in 45 oxide glasses and dense films.", "g_per_cm3": 3.76}, "thermal_conductivity": {"method": "Calculated by the harmonic theory of Allen and Feldman, in r²SCAN+rVV10 without spin, by our plane-wave PAW DFT code. That relaxed the cell's atoms again at its volume, to 0.003 eV/Å, and found its force constants by perturbation theory, at 500 eV and Γ. They were interpolated to 4×4×4 wavevectors, with the long-ranged forces of the Born charges. A mode's diffusivity sums its couplings to the others by the heat flux, and we gave that sum's delta function a Gaussian's standard deviation of 1.3 meV, which is four spacings of the lower half of the modes. The modes have Bose–Einstein statistics, and the structure is frozen at every temperature. Anharmonicity, the long free paths of sound waves, any electrons' heat and a film's interfaces are left out.", "known_error": "It usually reads low, and it failed its check on films. For about 55 bulk oxide glasses at room temperature, it gave a median 0.8 of the measured value, and 0.65 to 1.1 for eight in ten. About a quarter of those were measured as diffusivities, which we multiplied by our own heat capacities. For 19 oxide and nitride films the median was 0.8 too, but that range was 0.5 to 1.6, and it predicted the changes between one laboratory's films no better than assuming none. In–Zn and In–Ga–Zn oxides read 0.45 to 0.75, and no oxide of Hf or Zr could be checked. Other temperatures are nearly unchecked, and the cold values can be much lower still, as Si₃N₄'s was at 100 K.", "at_300_k_w_per_m_k": 0.679, "along_x_y_and_z_at_300_k_w_per_m_k": [0.683, 0.615, 0.738], "by_temperature_w_per_m_k": {"100 K": 0.36, "150 K": 0.483, "200 K": 0.569, "250 K": 0.632, "300 K": 0.679, "400 K": 0.742, "500 K": 0.781, "600 K": 0.806}}, "dielectric_response": {"method": "Perturbation theory in r²SCAN+rVV10 by our DFT code, on a shifted 2×2×2 mesh, with the ions' part from the harmonic modes at Γ. One soft mode can dominate that part in a cell.", "known_error": "These weren't themselves checked against measurements. In 356 oxide cells both constants were a median 2% above those of a method in VASP, whose static constant erred by about 25% against measured oxides. That one was 1.6 to 1.8 times too high for five of nine films with much La or Zr, and only 0.4 to 0.6 of the four highest measured constants, those of Nb₂O₅, SrTa₂O₆, LaLuO₃ and a bismuth borate.", "electronic_dielectric_constant": 2.94, "static_dielectric_constant": 10.0, "mean_born_charges_e": {"Ba": 2.68, "La": 3.9, "N": -2.2, "O": -1.92, "Si": 3.21}}, "run_times": ["r²SCAN+rVV10 relaxation, perturbation theory with a field and Allen–Feldman sums in our DFT code (102 atoms): 532 s on 16 vCPUs (AMD EPYC)."]}